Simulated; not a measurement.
{"material": "amorphous Si₅₈Nb₃₀Zr₇Ti₅ oxide", "nominal_atomic_percent": {"Nb": 9.52, "O": 68.25, "Si": 18.41, "Ti": 1.59, "Zr": 2.22}, "how_its_cells_were_made": "The learned potential PET-MAD-S 1.6 cooled 6 melts of about 101 atoms (starting temperature 3600 to 4400 K) at 80 to 96 K/ps, with its pressure corrected to DFT's, to 45% of their starting temperature, and then to 300 K in a few ps. VASP, in r²SCAN+rVV10 without spin, then relaxed each glass's atoms and volume at 0 K. Springs kept the hot anions from pairing. So fast a quench leaves more disorder than a real glass has, and the composition may really crystallise or unmix.", "cell": "Number 5 of 6. One cell's values scatter about the glass's.", "atoms_in_the_cell": {"Nb": 10, "O": 69, "Si": 19, "Ti": 1, "Zr": 2}, "structure": {"method": "A learned potential's quench, last relaxed in r²SCAN+rVV10 by our DFT code.", "cubic_cell_side_angstrom": 11.326, "positions_angstrom": {"Nb": [[10.17, 8.48, 3.39], [0.15, 2.52, 7.73], [10.81, 5.57, 10.76], [9.72, 11.27, 9.63], [5.97, 8.7, 3.13], [10.33, 5.16, 5.75], [1.66, 9.51, 7.11], [6.87, 2.38, 10.11], [7.91, 6.98, 5.93], [2.49, 7.66, 4.16]], "O": [[9.2, 8.04, 5.02], [3.95, 2.95, 7.61], [8.61, 5.39, 4.74], [3.22, 5.05, 9.01], [11.19, 4.94, 4.0], [3.0, 7.23, 10.98], [9.64, 6.63, 2.72], [10.29, 3.52, 6.65], [10.22, 1.31, 8.26], [0.31, 6.23, 6.47], [2.53, 7.93, 2.18], [9.41, 4.23, 2.17], [9.46, 1.4, 2.7], [2.03, 8.01, 8.69], [6.22, 1.49, 2.45], [8.91, 1.16, 10.8], [3.64, 1.19, 2.99], [7.35, 7.83, 7.62], [6.12, 6.21, 5.85], [5.14, 3.21, 10.0], [0.22, 2.17, 0.58], [6.74, 4.09, 3.01], [7.37, 2.92, 0.68], [9.53, 6.97, 11.0], [1.68, 10.54, 5.43], [0.53, 8.31, 4.01], [7.13, 8.64, 1.46], [5.23, 10.39, 2.53], [8.36, 10.62, 8.51], [4.79, 3.33, 1.36], [3.48, 5.53, 1.5], [2.44, 5.97, 4.16], [0.49, 5.62, 9.21], [5.02, 7.57, 1.29], [2.46, 3.56, 0.06], [1.62, 3.99, 6.93], [0.24, 5.47, 1.24], [5.4, 0.5, 4.72], [9.88, 4.05, 10.78], [4.42, 8.1, 3.99], [6.35, 0.7, 9.41], [6.44, 11.09, 6.88], [11.31, 9.51, 7.47], [6.75, 9.57, 4.67], [3.69, 5.32, 6.44], [7.06, 7.1, 3.66], [0.92, 2.81, 9.42], [2.43, 3.44, 2.62], [3.34, 2.95, 5.04], [7.2, 6.04, 1.15], [4.88, 7.26, 8.0], [9.4, 10.2, 3.38], [9.6, 9.6, 10.56], [2.39, 10.78, 8.38], [2.42, 1.06, 10.66], [1.11, 1.37, 6.65], [2.37, 7.9, 6.19], [8.03, 0.56, 4.85], [10.53, 8.73, 1.52], [1.33, 1.54, 4.04], [2.35, 9.75, 10.75], [5.68, 4.81, 8.07], [0.28, 11.18, 9.95], [10.59, 0.46, 5.02], [5.89, 9.55, 8.93], [6.44, 7.41, 10.27], [9.09, 6.04, 7.01], [0.45, 7.91, 10.75], [7.84, 3.13, 8.96]], "Si": [[10.31, 8.38, 11.31], [0.84, 0.58, 5.23], [10.59, 5.29, 2.54], [6.18, 7.97, 8.74], [6.75, 10.81, 8.42], [9.36, 0.38, 3.95], [1.48, 2.38, 10.9], [1.9, 11.05, 9.91], [5.1, 0.55, 3.13], [6.7, 11.08, 5.31], [4.44, 4.0, 8.79], [6.26, 3.01, 1.92], [2.7, 2.3, 3.7], [6.54, 7.41, 0.58], [5.13, 5.93, 7.05], [3.14, 3.71, 6.44], [3.45, 7.08, 1.19], [1.97, 8.25, 10.3], [3.3, 3.96, 1.37]], "Ti": [[7.79, 5.59, 2.88]], "Zr": [[1.9, 6.09, 7.78], [9.62, 2.48, 1.03]]}}, "density": {"method": "The volume that VASP's r²SCAN+rVV10 gave after the learned potential's quench.", "known_error": "It was 4% from the measured density (root mean square) in 45 oxide glasses and dense films.", "g_per_cm3": 3.2}, "thermal_conductivity": {"method": "Calculated by the harmonic theory of Allen and Feldman, in r²SCAN+rVV10 without spin, by our plane-wave PAW DFT code. That relaxed the cell's atoms again at its volume, to 0.003 eV/Å, and found its force constants by perturbation theory, at 500 eV and Γ. They were interpolated to 4×4×4 wavevectors, with the long-ranged forces of the Born charges. A mode's diffusivity sums its couplings to the others by the heat flux, and we gave that sum's delta function a Gaussian's standard deviation of 1.3 meV, which is four spacings of the lower half of the modes. The modes have Bose–Einstein statistics, and the structure is frozen at every temperature. Anharmonicity, the long free paths of sound waves, any electrons' heat and a film's interfaces are left out.", "known_error": "It usually reads low, and it failed its check on films. For about 55 bulk oxide glasses at room temperature, it gave a median 0.8 of the measured value, and 0.65 to 1.1 for eight in ten. About a quarter of those were measured as diffusivities, which we multiplied by our own heat capacities. For 19 oxide and nitride films the median was 0.8 too, but that range was 0.5 to 1.6, and it predicted the changes between one laboratory's films no better than assuming none. In–Zn and In–Ga–Zn oxides read 0.45 to 0.75, and no oxide of Hf or Zr could be checked. Other temperatures are nearly unchecked, and the cold values can be much lower still, as Si₃N₄'s was at 100 K.", "at_300_k_w_per_m_k": 0.758, "along_x_y_and_z_at_300_k_w_per_m_k": [0.626, 0.81, 0.839], "by_temperature_w_per_m_k": {"100 K": 0.404, "150 K": 0.543, "200 K": 0.638, "250 K": 0.706, "300 K": 0.758, "400 K": 0.83, "500 K": 0.875, "600 K": 0.904}}, "dielectric_response": {"method": "Perturbation theory in r²SCAN+rVV10 by our DFT code, on a shifted 2×2×2 mesh, with the ions' part from the harmonic modes at Γ. One soft mode can dominate that part in a cell.", "known_error": "These weren't themselves checked against measurements. In 356 oxide cells both constants were a median 2% above those of a method in VASP, whose static constant erred by about 25% against measured oxides. That one was 1.6 to 1.8 times too high for five of nine films with much La or Zr, and only 0.4 to 0.6 of the four highest measured constants, those of Nb₂O₅, SrTa₂O₆, LaLuO₃ and a bismuth borate.", "electronic_dielectric_constant": 3.03, "static_dielectric_constant": 8.2, "mean_born_charges_e": {"Nb": 5.08, "O": -1.94, "Si": 3.58, "Ti": 4.59, "Zr": 5.32}}, "run_times": ["r²SCAN+rVV10 relaxation, perturbation theory with a field and Allen–Feldman sums in our DFT code (101 atoms): 488 s on 16 vCPUs (AMD EPYC)."]}